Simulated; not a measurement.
{"formula": "Ga3AlN4", "space_group": "P-43m", "property": "point defect", "of": {"defect": "C on N's site"}, "method": {"name": "HSE06 supercell at one k-point, with the atoms held where r²SCAN left them after a search in PBEsol, and corrected for its size", "program": "VASP 6.6.1, with our DFT code for the band gap and the permittivities, and pydefect 0.10.1 for the correction", "known_error": "Only two deep acceptors' levels were checked, which were 0.06 and 0.13 eV deeper than measured."}, "notes": ["Charges from +1 to −1 were calculated, in a supercell of 72 atoms whose images lie 10.0 Å apart. There, at one mean-value k-point, away from Γ, VASP relaxed seven defect structures with PBEsol, and then, with r²SCAN, the best at each charge that the defect held. A relaxation stops, often at its first step in the second functional, once it is predicted to gain under 4 meV more in the first or 8 meV in the second, and that gain is counted. One that runs out of steps may have up to 50 meV left. The size correction (after Kumagai and Oba) uses a static permittivity of 9.4.", "Each charge's spin was chosen in PBEsol, at a k-point that splits degenerate levels, so a higher one may be the true one. Only the nearest neighbours are listed, so longer bonds may be left out.", "The remaining notes are on the crystal's structure and ground state.", "The gap in r²SCAN is typically 20 to 30% too narrow, by our tests."], "caution": "Some of these results are doubtful; see the notes after them.", "values": {"host_band_gap_eV": 3.63, "stable_charges": [1, 0, -1], "transition_levels": [{"charges": "+1/0", "above_valence_band_eV": 0.31, "below_conduction_band_eV": 3.32}, {"charges": "0/-1", "above_valence_band_eV": 1.13, "below_conduction_band_eV": 2.5}]}, "structure": {"cell": {"a": 4.466}, "sites": [["Ga", "3c", 0, 0.5, 0.5], ["Al", "1a", 0, 0, 0], ["N", "4e", 0.2447, 0.2447, 0.2447]], "relaxed_in": "r²SCAN", "starting_structure": "a calculated one from the Open Quantum Materials Database"}, "ground_state": {"method": "r²SCAN", "program": "our DFT code", "energy_above_hull_meV_per_atom": 12, "magnetic_order": "none"}, "notes_on_the_results": {"notes": ["VASP then ran HSE06 on four of the defect's structures and on the perfect cell, with the atoms held. Those are the states that were stable in r²SCAN or might become so, and the hybrid hasn't tested any other charge. The valence-band top is the perfect cell's highest level, moved by r²SCAN's step from its k-point to the true top, and the gap of 3.6 eV is HSE06's by our DFT code.", "As the Fermi level rises through the gap, the defect's charge goes from +1 to 0, then −1. (+1/0) lies 0.31 eV above the valence-band top and 3.32 eV below the conduction-band bottom. (0/−1) lies 1.13 eV above the valence-band top and 2.50 eV below the conduction-band bottom.", "Counting from the valence-band top, the study from r²SCAN's energies, in the same gap, has (+1/0) at 0.62 eV; (0/−1) at 1.27 eV. Not all of that study's levels are settled.", "At a charge of −1, it has 1 Al at 1.91 Å and 3 Ga at 1.92 Å, where N had 1 Al at 1.89 Å and 3 Ga at 1.95 Å. At a charge of 0, with one unpaired electron and 45% of the atoms' spin on one C, it has 3 Ga at 1.95 Å and 1 Al at 2.03 Å, where N had 1 Al at 1.89 Å and 3 Ga at 1.95 Å. At a charge of +1, with two unpaired electrons and 37% of the atoms' spin on one C, it has 3 Ga at 1.97 to 2.02 Å and 1 Al at 2.02 Å, where N had 1 Al at 1.89 Å and 3 Ga at 1.95 Å.", "At a charge of +1, HSE06 leaves a force of 0.8 eV/Å, net of any in the perfect cell, on an atom, so that state might gain up to some tenths of an eV by relaxing.", "HSE06 often makes so wide a gap too narrow, by a few tenths of an eV or, in the widest, by over 2 eV, so levels may lie further from one edge or both than is given, and one just inside the true gap may be missed.", "The remaining notes are on the crystal's structure and ground state.", "Another structure of this formula, one from the Materials Project in space group Pm, lies 8 meV per atom below the crystal."]}, "run_times": {"this_property": ["Our DFT code, r²SCAN single point (8 atoms, 5×5×5 k-mesh): 5 s on 4 vCPUs (AMD EPYC).", "Our DFT code, HSE06 single point (8 atoms, 5×5×5 k-mesh): 6 s on 16 vCPUs (AMD EPYC).", "Our DFT code, r²SCAN single point with band energies (8 atoms, 256 k-points, bands at 4 k-points): 6 s on 4 vCPUs (AMD EPYC).", "Our DFT code, r²SCAN DFPT Γ-point phonons, permittivity and Born charges with their ground state (8 atoms, 256 k-points, further k-points of its own for the field's response): 11 s on 16 vCPUs (AMD EPYC).", "pydefect, finite-size charge corrections, 13 runs: 2 to 3 s each on 4 vCPUs (AMD EPYC), summing to 30 s.", "Its runs, timed or not, include those on the perfect crystal, and the semilocal search for the defect's structures."]}}